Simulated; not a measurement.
{"formula": "CdReO4I", "space_group": "C2/m", "property": "band gap", "method": {"name": "HSE06, without phonons or spin–orbit coupling, but for the values that name the coupling", "program": "dft", "known_error": "In our tests on 25 oxides of early transition metals to which it gave 2 to 4 eV, HSE06 missed the measured gap, mostly an edge of absorption, by 0.4 eV on average, and was usually too wide."}, "notes": ["HSE06's band edges were sought on its k-mesh, at points where the ground state's bands lie at or near their edges, and where its own levels pointed to a narrower gap. So a place that symmetry doesn't fix is usually taken from those bands, and is only rough.", "The change that spin–orbit coupling makes to the gap is from HSE06 made self-consistent with it.", "Coordinates of k are in the reciprocal axes of the conventional cell."], "values": {"band_gap_eV": 2.99, "gap_type": "indirect, but nearly direct", "valence_top_at": "zone-boundary point k = (1, 0, −0.5)", "conduction_bottom_at": "near k = (0.77, 0, −0.12)", "least_direct_gap_eV": 3.0, "least_direct_gap_at": "near k = (0.9, 0, −0.2)", "band_gap_with_spin_orbit_eV": 2.88, "least_direct_gap_with_spin_orbit_eV": 2.9}, "structure": {"cell": {"a": 9.946, "b": 7.399, "c": 10.167, "beta": 119.45}, "sites": [["Cd", "4i", 0.1718, 0, 0.2057], ["Re", "4i", 0.3703, 0, 0.655], ["O", "4i", 0.243, 0, 0.4627], ["O", "4i", 0.4419, 0, 0.3135], ["O", "8j", 0.1628, 0.3109, 0.2659], ["I", "4i", 0.1549, 0, 0.9191]], "relaxed_in": "r²SCAN", "starting_structure": "a calculated one from the Alexandria database"}, "ground_state": {"method": "r²SCAN", "program": "dft", "energy_above_hull_meV_per_atom": 14, "band_gap_eV": 2.3, "band_gap_with_spin_orbit_eV": 2.21, "magnetic_order": "none"}, "notes_on_the_results": {"notes": ["At their nearest, the two edges' k-points lie 0.24 Å⁻¹ apart."]}, "run_times": {"this_property": ["HSE06 single point with band energies, 2 runs (14 atoms): 16 s (15 k-points, bands at 3 k-points) and 25 s (45 k-points, bands at 8 k-points) on 16 vCPUs (Intel Xeon).", "HSE06+SOC single point with band energies (14 atoms, 15 k-points, bands at 3 k-points): 78 s on 32 vCPUs (Intel Xeon).", "Together these used 53 vCPU-minutes."]}}